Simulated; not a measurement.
{"formula": "GaZr4S8", "space_group": "F-43m", "property": "relaxed structure and formation energy", "method": {"name": "r²SCAN", "program": "dft", "known_error": "On compounds other than oxides and halides in our tests, it missed measured formation enthalpies by 0.06 eV per atom and volumes by 1.6% on average. Its competing phases and elements may have used any of our builds. Put on one zero, their energies agreed within 0.13 meV per atom in nine of ten, but about one magnetic run in fifty ended in another state."}, "notes": ["A learned potential took the relaxation's first steps, and DFT finished it. No distortion of lower symmetry was looked for, except any that an order of spins or orbitals brings, so the crystal may be unstable against one.", "The hull is built from a list of measured and predicted phases of these elements, in the same method. Most of those were relaxed by a learned potential and then loosely by DFT, which in a few left the potential's cell as it was.", "In our tests the cohesive energies of 22 transition metals missed by 0.4 eV per atom on average, and a compound carries its elements' errors in proportion.", "The states at the Fermi level are averaged over about 0.1 eV.", "A label such as S1 counts that element's sites, in the structure's order."], "structure": {"cell": {"a": 10.472}, "sites": [["Ga", "4a", 0, 0, 0], ["Zr", "16e", 0.3803, 0.3803, 0.3803], ["S", "16e", 0.1286, 0.1286, 0.1286], ["S", "16e", 0.623, 0.623, 0.623]], "relaxed_in": "r²SCAN", "before_relaxation": {"source": "a guess, made by putting other elements into another crystal's structure, and relaxing or resizing it with learned potentials", "space_group": "F-43m", "cell": {"a": 10.439}, "sites": [["Ga", "4a", 0, 0, 0], ["Zr", "16e", 0.3817, 0.3817, 0.3817], ["S", "16e", 0.1282, 0.1282, 0.1282], ["S", "16e", 0.625, 0.625, 0.625]]}}, "values": {"formation_energy_eV_per_atom": -1.625, "energy_above_hull_meV_per_atom": 43, "cohesive_energy_eV_per_atom": 5.41, "band_gap_eV": 0.0, "states_at_fermi_level_per_eV_per_atom": 0.5, "unenhanced_sommerfeld_coefficient_mJ_per_K2_per_mol_of_atoms": 1.17, "density_g_per_cm3": 4.0, "volume_Å3_per_atom": 22.08, "magnetic_order": "none", "dimensions_of_bonding": 3, "is_polar": false, "nearest_neighbours_Å": {"Ga–S": 2.33, "Zr–S": 2.54}, "neighbours": {"Ga": "4 S at 2.33 Å [GaS₄ tetrahedron]", "Zr": "6 S (3 at 2.54 and 3 at 2.64 Å) [ZrS₆ octahedron]", "S1": "1 Ga at 2.33 Å and 3 Zr at 2.64 Å", "S2": "3 Zr at 2.54 Å"}, "shortest_distances_of_other_pairs_Å": {"Zr–Zr": 3.55}, "lowest_mixture_of_other_formulas": [{"formula": "Zr5S8", "space_group": "R-3m", "share_of_atoms": 0.5, "formation_energy_eV_per_atom": -1.854, "structure_is_by_analogy": true}, {"formula": "ZrS2", "space_group": "P-3m1", "share_of_atoms": 0.346, "formation_energy_eV_per_atom": -1.793, "structure_is_from": "the Materials Project"}, {"formula": "GaS", "space_group": "P6_3/mmc", "share_of_atoms": 0.154, "formation_energy_eV_per_atom": -0.777, "structure_is_from": "the Materials Project"}], "energy_above_that_mixture_meV_per_atom": 43}, "notes_on_the_results": {"notes": ["Through its 4 S, Ga shares corners with 12 Zr. Through its 6 S, Zr shares edges with 6 Zr, and corners with 3 Ga.", "The formation energy is relative to α-Ga, ω-Zr (lower in r²SCAN than its usual form) and orthorhombic S₈.", "Another structure of this formula, one from Alexandria in space group R-3m, lies 4 meV per atom above the crystal, which counts as a tie, and its volume is about 11% larger.", "The relaxed crystal is itself among the listed phases, one built by analogy with a form of GaTi₄S₈.", "No lower state came from starting with parallel or opposed spins."]}, "run_times": {"relaxation_and_ground_state": ["The learned potential PET-MAD, first guess at the structure, which DFT may not use (13 atoms): 13 s on 4 vCPUs (AMD EPYC).", "r²SCAN single point, 8 runs (13 atoms): from 7 s (128 k-points, light settings) to 30 s (3×3×3 k-mesh, spin-polarised) on 4 vCPUs, summing to 2.5 min.", "r²SCAN single point, 3 runs (26 atoms, 64 k-points, spin-polarised, light settings): 12 to 14 s each on 16 vCPUs (AMD EPYC), summing to 39 s.", "r²SCAN relaxation (13 atoms, 5×5×5 k-mesh, 6 steps): 25 s on 4 vCPUs (Intel Xeon).", "r²SCAN relaxation (13 atoms, 7×7×7 k-mesh, 5 steps): 11 s on 16 vCPUs (AMD EPYC).", "r²SCAN single point with band energies (13 atoms, 6×6×6 k-mesh, bands at 47 k-points): 10 s on 16 vCPUs (AMD EPYC).", "Together these used 29 vCPU-minutes."]}}